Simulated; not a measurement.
{"formula": "SrPd4In8", "space_group": "I4/mmm", "property": "Bader charges", "method": {"name": "r²SCAN, with Bader's analysis of the density", "program": "our DFT code", "known_error": "In our tests on over 100 crystals, our DFT code's and VASP's mean charges of an element differed by 0.01 e in the median, and by about 0.3 e at most, in perchlorates, where our DFT code's match a calculation with all the electrons."}, "notes": ["A Bader charge is not an oxidation state: in a salt it's usually smaller, and in an alloy it also counts how the atoms share the space.", "Our own script averages the atoms' charges, and gives any maximum of the density on a bond between two like atoms of a non-metal or metalloid to those atoms.", "Electrons between the atoms, as in an electride, count as an atom's unless the density has a maximum there."], "values": {"mean_charges_e": {"Sr": 1.34, "Pd": -0.68, "In": 0.17}, "mean_basin_volumes_Å3": {"Sr": 19.2, "Pd": 20.3, "In": 21.3}}, "structure": {"cell": {"a": 9.656, "c": 5.802}, "sites": [["Sr", "2a", 0, 0, 0], ["Pd", "8f", 0.25, 0.25, 0.25], ["In", "8i", 0.3415, 0, 0], ["In", "8j", 0.2773, 0.5, 0]], "relaxed_in": "r²SCAN", "starting_structure": "a calculated one from the Alexandria database"}, "ground_state": {"method": "r²SCAN", "program": "our DFT code", "energy_above_hull_meV_per_atom": 66, "magnetic_order": "none"}, "run_times": {"this_property": ["Our DFT code, r²SCAN single point with Bader charges (13 atoms, 320 k-points): 28 s on 4 vCPUs (Intel Xeon)."]}}